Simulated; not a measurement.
{"material": "Ta on GaAs(001)", "family": "semiconductors under one contact", "design": {"semiconductor": "GaAs", "face": "(001)", "contact": "Ta"}, "name": "Ta on GaAs(001)", "semiconductor": "GaAs", "semiconductor_face": "(001)", "contact": "Ta", "contact_structure": "bcc", "contact_space_group": "Im-3m", "spin": "none, so any magnetic order is left out", "terminating_element": null, "segregated_element": null, "method": "Periodic cells of alternating semiconductor and contact, each with two interfaces and its own orientation of the contact, which takes the strain. The learned potential PET-MAD chose each cell's endings and arrangement. Our DFT code then relaxed all but the semiconductor's middle in r²SCAN (PAW, 480 eV). A barrier joins r²SCAN's Fermi level to the bulk's HSE06 band edges through the electrostatic potential in that middle, with spin–orbit coupling in the valence edge. It and the interface energy are means of the cell's two interfaces. The interface energy is against the bulk semiconductor and the strained contact, whose strain energy is the learned potential's, at the chemical potentials given, which are in the middle of any range that is left free, and against the pure element for any added atoms. That with no reservoir has each cell at the potentials that favour it least, of those that the two crystals allow. A relaxation has settled once its forces are under 0.12 eV/Å and the next step promises under 0.03 eV, or once they are under 0.35 eV/Å and two steps have gained under 0.03 eV.", "check_against_measurements": {"summary": "The calculated electron barriers were compared with 84 published values, for cleanly laid metals and a few silicides on 16 semiconductors, and their difference between two semiconductors under one contact was 0.42 eV off (root mean square), or 0.38 eV without two partly finished cases. Diamond, SiC, GaN and ZnO were then set aside, as their barriers had been 0.6 to 1.2 eV off in separate checks of changing the contact, and on the other eleven it was 0.30 eV off, against 0.58 eV for predicting none, with barriers that were 0.16 eV too low on average, and nearly 0.4 eV on ZnS, ZnTe and CdTe. The difference between two contacts on one III–V crystal was worse than predicting none, and so was that between two nitrides or other such compounds on Si or Ge. On Ge, counting a later comparison, six of the seven contacts that were calculated under 0.35 eV measure 0.49 to 0.60. The ordered alloys, InAs, GaSb, AlSb, AlP, BP, BAs, BeTe, CdSe, the polar faces of CdS, compound contacts on any of these but Si and Ge, hole barriers, interface energies and the effect of changing the face are unchecked.", "properties": {"electron barrier": {"bar": "missed, with an error in a change of 0.42 eV, against a bar of 0.40 and 1.50 for predicting no change, once two partly finished cases are counted", "least_change_taken_as_resolved": "0.45 eV"}}, "failed": {"a barrier's change between two contacts on one III–V crystal": "an error in a change of 0.22 eV, against a bar of 0.40 and 0.17 for predicting no change", "a barrier's change between two nitrides or other such compounds on Si or Ge": "an error in a change of 0.36 eV, against a bar of 0.40 and 0.26 for predicting no change"}}, "notes": ["arsenic's chemical potential is against its layers as r²SCAN relaxed them, which lie much further apart than in grey arsenic", "every interface is clean and at 0 K; the search lets the outer 3 to 4 Å of each crystal mix, which for a reactive metal can take up most or all of the contact, as that may be only 11 Å thick", "the search is short and can miss the lowest arrangement, and the barriers have no image lowering or band bending", "the k-mesh is shifted to leave out the zone's centre, so states at a band's very edge aren't sampled; a negative barrier means that the Fermi level lies in the band, and its size is rough", "VASP supplied the band edges' small steps from the k-mesh to the true extrema, and the spin–orbit shift"], "caution": "Some of these results are doubtful; see the notes after them.", "electron_barrier_eV": 0.66, "hole_barrier_eV": 0.56, "hse06_band_gap_eV": 1.23, "interface_energy_J_per_m2": 0.65, "interface_energy_with_no_reservoir_J_per_m2": 0.92, "values_are": "means over the cells", "cells_without_a_result": 0, "barrier_standard_error_eV": 0.07, "barrier_standard_error_is": "from the 0.14 eV by which such a contact's cells usually scatter", "chemical_potentials_against_the_elements_eV": {"Ga": -0.45, "As": -0.45, "Ta": 0.0}, "cells": [{"contact_face": "(211)", "contact_strains_percent": [4.0, -0.9], "area_angstrom2": 96.5, "formula": "As56Ga49Ta68", "electron_barrier_eV": 0.79, "hole_barrier_eV": 0.44, "interface_energy_J_per_m2": 0.6, "k_mesh": [6, 2, 1], "largest_force_eV_per_angstrom": 0.047, "relaxation_settled": true, "thickest_mixed_layer_angstrom": 1.8, "contact_atoms": 68, "contact_atoms_over_3.6_angstrom_from_the_semiconductors": 37, "structure_from_the_learned_potential": {"lattice_angstrom": [[4.01, 4.01, 0.0], [-12.029, 12.029, 0.0], [-3.63, 5.92, 37.243]], "species": ["Ta", "Ta", "Ta", "Ta", "Ta", "Ta", "Ta", "Ta", "Ta", "Ta", "Ta", "Ta", "Ta", "Ta", "As", "Ta", "As", "Ta", "Ta", "Ta", "Ta", "As", "As", "As", "Ta", "As", "As", "Ga", "Ga", "Ga", "Ga", "Ga", "Ga", "As", "As", "As", "As", "As", "As", "Ga", "Ga", "Ga", "Ga", "Ga", "Ga", "As", "As", "As", "As", "As", "As", "Ga", "Ga", "Ga", "Ga", "Ga", "Ga", "As", "As", "As", "As", "As", "As", "Ga", "Ga", "Ga", "Ga", "Ga", "Ga", "As", "As", "As", "As", "As", "As", "Ga", "Ga", "Ga", "Ga", "Ga", "Ga", "As", "As", "As", "As", "As", "As", "Ga", "Ga", "Ga", "Ga", "Ga", "Ga", "As", "As", "As", "As", "As", "As", "Ga", "Ga", "Ga", "Ga", "Ga", "Ga", "As", "As", "As", "As", "As", "As", "Ga", "Ga", "Ga", "Ga", "Ga", "Ga", "As", "Ga", "As", "As", "As", "As", "As", "Ta", "Ta", "Ta", "Ta", "Ta", "Ta", "As", "Ta", "Ta", "Ta", "Ta", "Ta", "Ta", "Ta", "Ta", "Ta", "Ta", "Ta", "Ta", "Ta", "Ta", "Ta", "Ta", "Ta", "Ta", "Ta", "Ta", "Ta", "Ta", "Ta", "Ta", "Ta", "Ta", "Ta", "Ta", "Ta", "Ta", "Ta", "Ta", "Ta", "Ta", "Ta", "Ta", "Ta", "Ta", "Ta", "Ta", "Ta", "Ta"], "cartesian_positions_angstrom": [[-2.797, 8.061, -15.396], [-7.384, 13.758, -15.345], [-5.707, 8.597, -15.256], [0.1, 7.496, -15.164], [1.782, 2.361, -15.183], [-8.516, 9.078, -15.149], [-1.088, 2.883, -15.039], [-8.845, 11.645, -14.061], [-11.66, 12.23, -13.981], [-1.453, 5.429, -13.806], [-5.996, 11.016, -13.798], [-4.269, 6.132, -13.806], [1.443, 4.802, -13.733], [-3.171, 10.43, -13.762], [-1.688, 7.997, -13.089], [-6.411, 13.612, -12.815], [-5.266, 8.408, -12.737], [-9.212, 14.074, -12.62], [-3.11, 3.386, -12.496], [-0.145, 2.684, -12.366], [-7.716, 9.114, -12.36], [3.136, 4.336, -11.609], [-7.732, 11.773, -11.645], [-0.168, 5.182, -11.454], [-10.378, 11.905, -11.32], [-3.822, 5.579, -11.235], [-3.902, 10.74, -11.232], [-5.755, 13.399, -10.242], [-1.932, 2.304, -10.119], [-6.088, 9.852, -10.13], [1.561, 2.368, -10.1], [-5.904, 5.985, -9.913], [-1.958, 5.948, -9.765], [-10.096, 12.017, -8.707], [1.919, 4.209, -8.539], [-5.912, 7.982, -8.508], [-1.961, 8.009, -8.5], [-6.024, 11.816, -8.478], [-1.976, 3.995, -8.349], [3.978, 4.001, -7.194], [-8.095, 12.045, -7.182], [-7.974, 7.992, -7.123], [-3.97, 8.012, -7.06], [-4.008, 4.022, -7.033], [0.028, 4.032, -7.0], [-8.036, 10.029, -5.722], [-8.04, 14.04, -5.724], [-4.007, 6.022, -5.641], [-3.993, 10.024, -5.664], [0.017, 1.969, -5.685], [-0.002, 6.034, -5.624], [-6.015, 6.015, -4.253], [-6.015, 10.024, -4.253], [-2.005, 2.005, -4.253], [-2.005, 6.015, -4.253], [-10.024, 10.024, -4.253], [-10.024, 14.034, -4.253], [-6.015, 8.019, -2.835], [-6.015, 12.029, -2.835], [-2.005, 4.01, -2.835], [-2.005, 8.019, -2.835], [-10.024, 12.029, -2.835], [2.005, 4.01, -2.835], [-4.01, 4.01, -1.418], [-4.01, 8.019, -1.418], [0.0, 0.0, -1.418], [0.0, 4.01, -1.418], [-8.019, 8.019, -1.418], [-8.019, 12.029, -1.418], [-4.01, 6.015, 0.0], [-4.01, 10.024, 0.0], [0.0, 2.005, 0.0], [0.0, 6.015, 0.0], [-8.019, 10.024, 0.0], [-8.019, 14.034, 0.0], [-2.005, 2.005, 1.418], [-2.005, 6.015, 1.418], [-10.024, 10.024, 1.418], [2.005, 2.005, 1.418], [-6.015, 6.015, 1.418], [-6.015, 10.024, 1.418], [-2.005, 4.01, 2.835], [-2.005, 8.019, 2.835], [-10.024, 12.029, 2.835], [2.005, 4.01, 2.835], [-6.015, 8.019, 2.835], [-6.015, 12.029, 2.835], [0.0, 0.0, 4.253], [0.0, 4.01, 4.253], [-8.019, 8.019, 4.253], [-8.019, 12.029, 4.253], [-4.01, 4.01, 4.253], [-4.01, 8.019, 4.253], [-0.004, 2.01, 5.685], [0.075, 6.023, 5.651], [-8.046, 10.009, 5.696], [-7.995, 14.028, 5.688], [-4.017, 6.021, 5.671], [-4.079, 10.021, 5.655], [-1.929, 6.037, 7.002], [-2.085, 10.032, 7.03], [2.016, 2.022, 7.068], [-6.059, 9.974, 7.131], [-6.016, 14.019, 7.165], [-1.978, 2.035, 7.171], [-1.986, 8.02, 8.432], [1.97, 3.986, 8.523], [-1.946, 4.148, 8.524], [-10.001, 12.067, 8.55], [-6.11, 7.943, 8.54], [-6.047, 11.954, 8.603], [-4.003, 7.291, 9.643], [-4.006, 4.737, 9.717], [-8.033, 16.018, 9.916], [-8.042, 12.086, 10.064], [0.017, 4.304, 10.136], [-4.093, 11.662, 10.144], [-1.095, 2.099, 11.144], [-7.66, 14.144, 11.61], [-9.051, 9.653, 11.749], [-3.381, 8.438, 11.758], [-6.221, 8.998, 11.798], [1.595, 2.604, 11.848], [-0.151, 7.501, 11.849], [1.056, 5.164, 12.594], [-4.338, 6.056, 12.617], [-6.212, 11.452, 12.635], [-9.054, 12.048, 12.697], [-3.311, 10.822, 12.672], [0.128, 0.498, 12.782], [-1.754, 5.385, 13.099], [-0.344, 2.999, 13.936], [-1.956, 8.048, 13.923], [-4.844, 8.662, 14.023], [-6.545, 13.919, 14.073], [-7.71, 9.324, 14.055], [-9.404, 14.477, 14.158], [-3.151, 3.494, 14.201], [-5.186, 11.192, 15.271], [2.251, 4.944, 15.307], [-6.324, 6.576, 15.272], [-3.479, 6.038, 15.305], [-8.036, 11.788, 15.319], [-10.909, 12.372, 15.392], [-0.61, 5.42, 15.455], [-2.105, 3.364, 16.758], [0.75, 2.837, 16.684], [-0.977, 7.966, 16.668], [-6.661, 9.094, 16.698], [-3.826, 8.533, 16.665], [-9.515, 9.669, 16.707], [-8.393, 14.273, 16.713], [0.393, 5.297, 18.083], [3.266, 4.745, 18.038], [-2.497, 5.907, 18.006], [-4.187, 11.023, 18.03], [-5.362, 6.468, 18.006], [-7.026, 11.583, 18.028], [-9.895, 12.185, 18.023], [-1.11, 3.195, 19.38], [1.742, 2.63, 19.353], [0.014, 7.84, 19.326], [-5.688, 8.952, 19.413], [-2.848, 8.417, 19.357], [-8.53, 9.514, 19.381], [-7.414, 14.108, 19.297], [1.398, 5.094, 20.728], [0.262, 0.535, 20.753], [-1.509, 5.757, 20.62], [-3.213, 10.884, 20.78], [-4.382, 6.346, 20.695], [-6.038, 11.457, 20.736], [-8.892, 12.048, 20.698]]}, "structure_relaxed_in_r2scan": {"lattice_angstrom": [[4.01, 4.01, 0.0], [-12.029, 12.029, 0.0], [-3.586, 5.915, 37.231]], "species": ["Ta", "Ta", "Ta", "Ta", "Ta", "Ta", "Ta", "Ta", "Ta", "Ta", "Ta", "Ta", "Ta", "Ta", "As", "Ta", "As", "Ta", "Ta", "Ta", "Ta", "As", "As", "As", "Ta", "As", "As", "Ga", "Ga", "Ga", "Ga", "Ga", "Ga", "As", "As", "As", "As", "As", "As", "Ga", "Ga", "Ga", "Ga", "Ga", "Ga", "As", "As", "As", "As", "As", "As", "Ga", "Ga", "Ga", "Ga", "Ga", "Ga", "As", "As", "As", "As", "As", "As", "Ga", "Ga", "Ga", "Ga", "Ga", "Ga", "As", "As", "As", "As", "As", "As", "Ga", "Ga", "Ga", "Ga", "Ga", "Ga", "As", "As", "As", "As", "As", "As", "Ga", "Ga", "Ga", "Ga", "Ga", "Ga", "As", "As", "As", "As", "As", "As", "Ga", "Ga", "Ga", "Ga", "Ga", "Ga", "As", "As", "As", "As", "As", "As", "Ga", "Ga", "Ga", "Ga", "Ga", "Ga", "As", "Ga", "As", "As", "As", "As", "As", "Ta", "Ta", "Ta", "Ta", "Ta", "Ta", "As", "Ta", "Ta", "Ta", "Ta", "Ta", "Ta", "Ta", "Ta", "Ta", "Ta", "Ta", "Ta", "Ta", "Ta", "Ta", "Ta", "Ta", "Ta", "Ta", "Ta", "Ta", "Ta", "Ta", "Ta", "Ta", "Ta", "Ta", "Ta", "Ta", "Ta", "Ta", "Ta", "Ta", "Ta", "Ta", "Ta", "Ta", "Ta", "Ta", "Ta", "Ta", "Ta"], "cartesian_positions_angstrom": [[-2.85, 8.049, -15.386], [-7.418, 13.786, -15.367], [-5.761, 8.625, -15.289], [0.064, 7.476, -15.159], [1.741, 2.364, -15.18], [-8.564, 9.128, -15.198], [-1.13, 2.89, -15.058], [-8.875, 11.661, -14.04], [-11.659, 12.22, -13.98], [-1.502, 5.406, -13.802], [-6.021, 11.034, -13.82], [-4.327, 6.07, -13.824], [1.439, 4.789, -13.734], [-3.209, 10.449, -13.809], [-1.729, 7.954, -13.074], [-6.406, 13.597, -12.774], [-5.269, 8.375, -12.772], [-9.197, 14.064, -12.616], [-3.138, 3.316, -12.471], [-0.199, 2.679, -12.33], [-7.74, 9.113, -12.361], [3.152, 4.308, -11.625], [-7.753, 11.755, -11.63], [-0.138, 5.146, -11.453], [-10.37, 11.88, -11.293], [-3.802, 5.542, -11.253], [-3.913, 10.706, -11.288], [-5.789, 13.418, -10.175], [-1.828, 2.346, -10.067], [-6.088, 9.878, -10.109], [1.453, 2.353, -10.082], [-5.903, 5.997, -9.962], [-1.932, 5.983, -9.793], [-10.087, 12.011, -8.68], [1.934, 4.209, -8.559], [-5.918, 7.98, -8.511], [-1.963, 8.037, -8.503], [-6.014, 11.801, -8.45], [-1.981, 4.057, -8.32], [3.969, 3.997, -7.182], [-8.086, 12.044, -7.152], [-7.961, 7.994, -7.104], [-3.97, 8.014, -7.065], [-4.022, 4.035, -7.022], [0.048, 4.048, -7.002], [-8.034, 10.028, -5.705], [-8.035, 14.042, -5.708], [-4.008, 6.033, -5.636], [-3.99, 10.022, -5.661], [0.014, 1.978, -5.686], [-0.0, 6.044, -5.621], [-6.015, 6.015, -4.253], [-6.015, 10.024, -4.253], [-2.005, 2.005, -4.253], [-2.005, 6.015, -4.253], [-10.024, 10.024, -4.253], [-10.024, 14.034, -4.253], [-6.015, 8.019, -2.835], [-6.015, 12.029, -2.835], [-2.005, 4.01, -2.835], [-2.005, 8.019, -2.835], [-10.024, 12.029, -2.835], [2.005, 4.01, -2.835], [-4.01, 4.01, -1.418], [-4.01, 8.019, -1.418], [0.0, 0.0, -1.418], [0.0, 4.01, -1.418], [-8.019, 8.019, -1.418], [-8.019, 12.029, -1.418], [-4.01, 6.015, 0.0], [-4.01, 10.024, 0.0], [0.0, 2.005, 0.0], [0.0, 6.015, 0.0], [-8.019, 10.024, 0.0], [-8.019, 14.034, 0.0], [-2.005, 2.005, 1.418], [-2.005, 6.015, 1.418], [-10.024, 10.024, 1.418], [2.005, 2.005, 1.418], [-6.015, 6.015, 1.418], [-6.015, 10.024, 1.418], [-2.005, 4.01, 2.835], [-2.005, 8.019, 2.835], [-10.024, 12.029, 2.835], [2.005, 4.01, 2.835], [-6.015, 8.019, 2.835], [-6.015, 12.029, 2.835], [0.0, 0.0, 4.253], [0.0, 4.01, 4.253], [-8.019, 8.019, 4.253], [-8.019, 12.029, 4.253], [-4.01, 4.01, 4.253], [-4.01, 8.019, 4.253], [-0.001, 2.011, 5.676], [0.07, 6.025, 5.643], [-8.041, 10.01, 5.69], [-7.991, 14.029, 5.686], [-4.017, 6.013, 5.66], [-4.081, 10.02, 5.643], [-1.936, 6.027, 6.995], [-2.082, 10.012, 7.007], [2.017, 2.024, 7.06], [-6.057, 9.983, 7.12], [-6.006, 14.0, 7.162], [-1.978, 2.043, 7.148], [-2.024, 8.007, 8.421], [1.96, 4.004, 8.504], [-1.944, 4.139, 8.522], [-9.995, 12.065, 8.533], [-6.1, 7.928, 8.499], [-6.036, 11.943, 8.613], [-4.032, 7.271, 9.684], [-4.04, 4.713, 9.692], [-8.032, 16.006, 9.898], [-8.045, 12.084, 10.076], [0.018, 4.337, 10.128], [-4.041, 11.536, 10.078], [-1.088, 2.088, 11.168], [-7.634, 14.167, 11.623], [-9.028, 9.658, 11.741], [-3.394, 8.495, 11.765], [-6.237, 9.059, 11.769], [1.648, 2.602, 11.814], [-0.165, 7.516, 11.827], [1.066, 5.124, 12.603], [-4.399, 6.085, 12.644], [-6.188, 11.472, 12.68], [-8.974, 12.06, 12.729], [-3.334, 10.882, 12.647], [0.172, 0.525, 12.786], [-1.765, 5.463, 13.135], [-0.3, 2.988, 13.96], [-2.0, 8.073, 13.982], [-4.865, 8.662, 14.038], [-6.513, 13.935, 14.099], [-7.692, 9.325, 14.092], [-9.366, 14.484, 14.148], [-3.166, 3.496, 14.179], [-5.184, 11.186, 15.328], [2.284, 4.94, 15.309], [-6.34, 6.581, 15.324], [-3.502, 6.032, 15.354], [-8.017, 11.793, 15.354], [-10.872, 12.384, 15.398], [-0.6, 5.422, 15.473], [-2.118, 3.348, 16.735], [0.76, 2.838, 16.712], [-1.0, 7.972, 16.678], [-6.669, 9.085, 16.725], [-3.847, 8.53, 16.689], [-9.509, 9.651, 16.722], [-8.386, 14.285, 16.729], [0.396, 5.308, 18.068], [3.262, 4.751, 18.049], [-2.5, 5.894, 18.009], [-4.197, 11.012, 18.017], [-5.379, 6.454, 18.021], [-7.02, 11.59, 18.047], [-9.884, 12.189, 18.031], [-1.112, 3.206, 19.334], [1.751, 2.633, 19.34], [0.004, 7.816, 19.318], [-5.671, 8.951, 19.419], [-2.842, 8.403, 19.388], [-8.517, 9.495, 19.374], [-7.408, 14.093, 19.311], [1.41, 5.126, 20.685], [0.275, 0.55, 20.737], [-1.498, 5.765, 20.625], [-3.214, 10.87, 20.784], [-4.383, 6.347, 20.712], [-6.036, 11.442, 20.753], [-8.872, 12.045, 20.713]]}}, {"contact_face": "(211)", "contact_strains_percent": [1.1, -0.9], "area_angstrom2": 80.4, "formula": "As45Ga40Ta60", "electron_barrier_eV": 0.65, "hole_barrier_eV": 0.57, "interface_energy_J_per_m2": 0.59, "k_mesh": [6, 2, 1], "largest_force_eV_per_angstrom": 0.065, "relaxation_settled": true, "thickest_mixed_layer_angstrom": 1.7, "contact_atoms": 60, "contact_atoms_over_3.6_angstrom_from_the_semiconductors": 30, "structure_from_the_learned_potential": {"lattice_angstrom": [[4.01, 4.01, 0.0], [-12.029, 8.019, 0.0], [5.672, -0.738, 37.358]], "species": ["Ta", "Ta", "Ta", "Ta", "Ta", "Ta", "Ta", "Ta", "Ta", "Ta", "Ta", "Ta", "As", "Ta", "Ta", "Ta", "Ta", "Ta", "As", "As", "As", "As", "Ta", "Ga", "Ga", "Ga", "Ga", "Ga", "As", "As", "As", "As", "As", "Ga", "Ga", "Ga", "Ga", "Ga", "As", "As", "As", "As", "As", "Ga", "Ga", "Ga", "Ga", "Ga", "As", "As", "As", "As", "As", "Ga", "Ga", "Ga", "Ga", "Ga", "As", "As", "As", "As", "As", "Ga", "Ga", "Ga", "Ga", "Ga", "As", "As", "As", "As", "As", "Ga", "Ga", "Ga", "Ga", "Ga", "As", "As", "As", "As", "As", "Ga", "Ga", "Ga", "Ga", "Ga", "As", "As", "As", "As", "As", "Ga", "Ga", "Ga", "Ga", "Ga", "Ta", "Ta", "As", "As", "As", "Ta", "Ta", "Ta", "Ta", "As", "As", "Ta", "Ta", "Ta", "Ta", "Ta", "Ta", "Ta", "Ta", "Ta", "Ta", "Ta", "Ta", "Ta", "Ta", "Ta", "Ta", "Ta", "Ta", "Ta", "Ta", "Ta", "Ta", "Ta", "Ta", "Ta", "Ta", "Ta", "Ta", "Ta", "Ta", "Ta", "Ta", "Ta", "Ta", "Ta", "Ta"], "cartesian_positions_angstrom": [[-6.796, 9.867, -15.456], [-0.223, 3.106, -15.353], [-8.836, 7.827, -15.304], [1.774, 5.105, -15.309], [-5.579, 4.498, -15.176], [-3.58, 6.523, -15.177], [-1.214, 5.472, -14.043], [-11.875, 8.099, -14.068], [-9.876, 10.139, -14.066], [-3.243, 3.468, -13.993], [-4.626, 8.803, -13.847], [-6.603, 6.785, -13.801], [-7.474, 9.238, -13.02], [-0.963, 2.272, -12.723], [1.046, 4.335, -12.634], [-9.557, 7.272, -12.564], [-2.219, 7.91, -12.492], [-4.104, 5.814, -12.486], [-1.882, 4.434, -11.791], [-0.142, 6.536, -11.657], [1.261, 1.521, -11.657], [-7.794, 5.762, -11.499], [-8.455, 11.326, -11.54], [-1.954, 1.916, -10.144], [-5.606, 5.94, -10.062], [-2.773, 6.137, -9.969], [-6.468, 10.149, -9.974], [-9.317, 9.913, -9.483], [-6.018, 8.026, -8.691], [-2.122, 3.991, -8.607], [2.031, 4.055, -8.5], [-6.026, 4.02, -8.53], [-9.964, 7.927, -8.329], [-4.044, 8.056, -7.171], [-0.101, 4.027, -7.169], [-4.03, 3.952, -7.081], [-7.895, 7.948, -7.055], [0.001, 0.064, -7.006], [-0.006, 2.07, -5.662], [-8.006, 5.972, -5.648], [-8.006, 10.013, -5.681], [-0.008, 5.981, -5.672], [-4.024, 6.023, -5.721], [-6.015, 10.024, -4.253], [-2.005, 6.015, -4.253], [-6.015, 6.015, -4.253], [2.005, 2.005, -4.253], [-2.005, 2.005, -4.253], [-10.024, 8.019, -2.835], [-6.015, 4.01, -2.835], [-6.015, 8.019, -2.835], [2.005, 4.01, -2.835], [-2.005, 4.01, -2.835], [-4.01, 8.019, -1.418], [0.0, 4.01, -1.418], [-4.01, 4.01, -1.418], [-8.019, 8.019, -1.418], [0.0, 0.0, -1.418], [-8.019, 6.015, 0.0], [0.0, 6.015, 0.0], [-4.01, 6.015, 0.0], [-8.019, 10.024, 0.0], [0.0, 2.005, 0.0], [-2.005, 6.015, 1.418], [2.005, 2.005, 1.418], [-2.005, 2.005, 1.418], [-6.015, 6.015, 1.418], [-6.015, 10.024, 1.418], [-2.005, 8.019, 2.835], [2.005, 4.01, 2.835], [-2.005, 4.01, 2.835], [-6.015, 8.019, 2.835], [-10.024, 8.019, 2.835], [0.0, 4.01, 4.253], [-8.019, 8.019, 4.253], [0.0, 0.0, 4.253], [-4.01, 4.01, 4.253], [-4.01, 8.019, 4.253], [-0.043, 6.025, 5.687], [-8.041, 10.012, 5.623], [-0.012, 2.007, 5.701], [-3.98, 6.0, 5.679], [-7.989, 6.029, 5.708], [-6.069, 10.079, 7.017], [-9.99, 10.036, 7.089], [-2.066, 2.032, 7.094], [-5.937, 5.957, 7.122], [-2.02, 6.029, 7.169], [-5.912, 8.088, 8.395], [2.081, 4.013, 8.452], [-1.962, 4.02, 8.613], [-10.146, 8.003, 8.577], [-2.079, 8.018, 8.646], [-7.92, 7.612, 9.582], [0.127, 3.269, 9.74], [-3.881, 3.793, 10.096], [-0.189, 0.766, 10.135], [-4.477, 9.096, 10.127], [-2.309, 7.958, 11.279], [-10.014, 7.452, 11.365], [-4.652, 6.195, 11.475], [-7.606, 9.264, 11.56], [1.196, 4.776, 11.596], [-7.409, 6.314, 12.377], [3.146, 3.347, 12.571], [-0.193, 6.696, 12.621], [-5.375, 8.372, 12.642], [-2.1, 4.602, 12.94], [1.084, 1.359, 13.018], [-3.108, 7.11, 13.828], [-1.793, 1.775, 13.921], [0.248, 3.786, 13.941], [-5.161, 5.12, 13.89], [-8.484, 8.49, 13.951], [-6.509, 10.556, 13.96], [-6.12, 7.484, 15.19], [-8.129, 5.51, 15.202], [2.489, 2.744, 15.311], [-0.854, 6.068, 15.281], [-2.883, 4.016, 15.369], [0.423, 0.718, 15.443], [-3.831, 6.438, 16.553], [-7.198, 9.785, 16.621], [1.464, 5.065, 16.645], [-5.836, 4.419, 16.588], [-9.198, 7.777, 16.65], [-0.542, 3.07, 16.653], [-4.822, 8.787, 17.929], [3.788, 4.077, 18.065], [-3.541, 3.386, 18.036], [-6.833, 6.782, 17.916], [1.789, 2.084, 18.028], [-1.536, 5.398, 17.993], [-9.877, 7.085, 19.336], [-1.243, 2.407, 19.414], [-4.495, 5.775, 19.268], [-7.871, 9.088, 19.332], [0.76, 4.41, 19.409], [-2.49, 7.763, 19.308], [1.117, 1.432, 20.704], [-2.203, 4.755, 20.763], [-5.495, 8.091, 20.646], [3.122, 3.432, 20.705], [-0.199, 6.744, 20.78], [-7.513, 6.089, 20.617]]}, "structure_relaxed_in_r2scan": {"lattice_angstrom": [[4.01, 4.01, 0.0], [-12.029, 8.019, 0.0], [5.744, -0.717, 37.407]], "species": ["Ta", "Ta", "Ta", "Ta", "Ta", "Ta", "Ta", "Ta", "Ta", "Ta", "Ta", "Ta", "As", "Ta", "Ta", "Ta", "Ta", "Ta", "As", "As", "As", "As", "Ta", "Ga", "Ga", "Ga", "Ga", "Ga", "As", "As", "As", "As", "As", "Ga", "Ga", "Ga", "Ga", "Ga", "As", "As", "As", "As", "As", "Ga", "Ga", "Ga", "Ga", "Ga", "As", "As", "As", "As", "As", "Ga", "Ga", "Ga", "Ga", "Ga", "As", "As", "As", "As", "As", "Ga", "Ga", "Ga", "Ga", "Ga", "As", "As", "As", "As", "As", "Ga", "Ga", "Ga", "Ga", "Ga", "As", "As", "As", "As", "As", "Ga", "Ga", "Ga", "Ga", "Ga", "As", "As", "As", "As", "As", "Ga", "Ga", "Ga", "Ga", "Ga", "Ta", "Ta", "As", "As", "As", "Ta", "Ta", "Ta", "Ta", "As", "As", "Ta", "Ta", "Ta", "Ta", "Ta", "Ta", "Ta", "Ta", "Ta", "Ta", "Ta", "Ta", "Ta", "Ta", "Ta", "Ta", "Ta", "Ta", "Ta", "Ta", "Ta", "Ta", "Ta", "Ta", "Ta", "Ta", "Ta", "Ta", "Ta", "Ta", "Ta", "Ta", "Ta", "Ta", "Ta", "Ta"], "cartesian_positions_angstrom": [[-6.816, 9.881, -15.506], [-0.229, 3.13, -15.382], [-8.848, 7.853, -15.384], [1.779, 5.122, -15.334], [-5.548, 4.549, -15.238], [-3.548, 6.562, -15.249], [-1.189, 5.541, -14.077], [-11.896, 8.127, -14.11], [-9.871, 10.138, -14.099], [-3.213, 3.538, -14.074], [-4.625, 8.816, -13.887], [-6.61, 6.8, -13.866], [-7.451, 9.232, -13.04], [-1.005, 2.285, -12.627], [1.068, 4.318, -12.668], [-9.573, 7.278, -12.625], [-2.149, 7.946, -12.521], [-4.136, 5.955, -12.488], [-1.922, 4.547, -11.833], [0.026, 6.555, -11.714], [1.289, 1.505, -11.668], [-7.88, 5.712, -11.499], [-8.404, 11.311, -11.595], [-1.775, 1.935, -10.018], [-5.681, 5.94, -10.095], [-2.831, 6.117, -9.935], [-6.468, 10.157, -9.995], [-9.331, 9.933, -9.519], [-6.025, 8.034, -8.696], [-2.114, 4.023, -8.559], [2.012, 4.038, -8.443], [-6.012, 4.012, -8.545], [-9.965, 7.942, -8.339], [-4.044, 8.06, -7.177], [-0.098, 4.047, -7.121], [-4.039, 3.957, -7.061], [-7.906, 7.95, -7.064], [0.009, 0.054, -6.998], [-0.004, 2.064, -5.653], [-8.007, 5.978, -5.65], [-8.003, 10.007, -5.673], [-0.011, 5.996, -5.646], [-4.024, 6.032, -5.715], [-6.015, 10.024, -4.253], [-2.005, 6.015, -4.253], [-6.015, 6.015, -4.253], [2.005, 2.005, -4.253], [-2.005, 2.005, -4.253], [-10.024, 8.019, -2.835], [-6.015, 4.01, -2.835], [-6.015, 8.019, -2.835], [2.005, 4.01, -2.835], [-2.005, 4.01, -2.835], [-4.01, 8.019, -1.418], [0.0, 4.01, -1.418], [-4.01, 4.01, -1.418], [-8.019, 8.019, -1.418], [0.0, 0.0, -1.418], [-8.019, 6.015, 0.0], [0.0, 6.015, 0.0], [-4.01, 6.015, 0.0], [-8.019, 10.024, 0.0], [0.0, 2.005, 0.0], [-2.005, 6.015, 1.418], [2.005, 2.005, 1.418], [-2.005, 2.005, 1.418], [-6.015, 6.015, 1.418], [-6.015, 10.024, 1.418], [-2.005, 8.019, 2.835], [2.005, 4.01, 2.835], [-2.005, 4.01, 2.835], [-6.015, 8.019, 2.835], [-10.024, 8.019, 2.835], [0.0, 4.01, 4.253], [-8.019, 8.019, 4.253], [0.0, 0.0, 4.253], [-4.01, 4.01, 4.253], [-4.01, 8.019, 4.253], [-0.045, 6.025, 5.682], [-8.042, 10.014, 5.606], [-0.005, 2.007, 5.69], [-3.974, 6.0, 5.668], [-7.993, 6.03, 5.696], [-6.077, 10.068, 7.008], [-9.981, 10.025, 7.08], [-2.057, 2.024, 7.08], [-5.934, 5.967, 7.103], [-2.025, 6.018, 7.174], [-5.905, 8.086, 8.387], [2.072, 4.006, 8.44], [-1.963, 4.0, 8.602], [-10.167, 8.0, 8.542], [-2.069, 8.03, 8.622], [-7.931, 7.613, 9.55], [0.134, 3.233, 9.778], [-3.884, 3.747, 10.074], [-0.196, 0.716, 10.1], [-4.412, 9.11, 10.072], [-2.314, 7.927, 11.279], [-9.996, 7.437, 11.367], [-4.692, 6.184, 11.403], [-7.632, 9.271, 11.507], [1.238, 4.802, 11.571], [-7.421, 6.295, 12.396], [3.169, 3.349, 12.563], [-0.195, 6.711, 12.615], [-5.396, 8.371, 12.565], [-2.148, 4.658, 12.911], [1.086, 1.364, 12.991], [-3.115, 7.121, 13.831], [-1.778, 1.756, 13.902], [0.243, 3.796, 13.903], [-5.148, 5.126, 13.867], [-8.488, 8.475, 13.927], [-6.511, 10.526, 13.94], [-6.128, 7.471, 15.192], [-8.156, 5.498, 15.18], [2.469, 2.739, 15.302], [-0.857, 6.055, 15.263], [-2.883, 4.008, 15.341], [0.447, 0.705, 15.429], [-3.843, 6.425, 16.534], [-7.201, 9.76, 16.579], [1.479, 5.073, 16.632], [-5.83, 4.424, 16.55], [-9.185, 7.752, 16.634], [-0.527, 3.058, 16.627], [-4.813, 8.8, 17.924], [3.81, 4.072, 18.042], [-3.501, 3.412, 17.995], [-6.806, 6.776, 17.908], [1.803, 2.073, 17.984], [-1.502, 5.401, 17.961], [-9.85, 7.092, 19.34], [-1.19, 2.433, 19.396], [-4.459, 5.788, 19.29], [-7.838, 9.1, 19.355], [0.822, 4.441, 19.391], [-2.456, 7.786, 19.321], [1.209, 1.458, 20.722], [-2.138, 4.798, 20.756], [-5.454, 8.12, 20.684], [3.202, 3.483, 20.724], [-0.124, 6.785, 20.752], [-7.474, 6.12, 20.631]]}}, {"contact_face": "(211)", "contact_strains_percent": [4.4, -4.1], "area_angstrom2": 80.4, "formula": "As46Ga40Ta59", "electron_barrier_eV": 0.55, "hole_barrier_eV": 0.68, "interface_energy_J_per_m2": 0.61, "rough_electron_barriers_at_the_semiconductors_upper_and_lower_faces_from_the_field_in_its_middle_eV": [0.43, 0.66], "k_mesh": [4, 4, 1], "largest_force_eV_per_angstrom": 0.081, "relaxation_settled": true, "thickest_mixed_layer_angstrom": 1.8, "contact_atoms": 59, "contact_atoms_over_3.6_angstrom_from_the_semiconductors": 29, "structure_from_the_learned_potential": {"lattice_angstrom": [[4.01, 8.019, 0.0], [-8.019, 4.01, 0.0], [-3.498, 1.587, 37.311]], "species": ["Ta", "Ta", "Ta", "Ta", "Ta", "Ta", "Ta", "Ta", "Ta", "Ta", "Ta", "Ta", "As", "Ta", "Ta", "Ta", "Ta", "Ta", "As", "As", "As", "As", "Ta", "As", "Ga", "Ga", "Ga", "Ga", "Ga", "As", "As", "As", "As", "As", "Ga", "Ga", "Ga", "Ga", "Ga", "As", "As", "As", "As", "As", "Ga", "Ga", "Ga", "Ga", "Ga", "As", "As", "As", "As", "As", "Ga", "Ga", "Ga", "Ga", "Ga", "As", "As", "As", "As", "As", "Ga", "Ga", "Ga", "Ga", "Ga", "As", "As", "As", "As", "As", "Ga", "Ga", "Ga", "Ga", "Ga", "As", "As", "As", "As", "As", "Ga", "Ga", "Ga", "Ga", "Ga", "As", "As", "As", "As", "As", "Ga", "Ga", "Ga", "Ga", "Ta", "Ga", "Ta", "As", "As", "Ta", "Ta", "Ta", "As", "As", "As", "Ta", "Ta", "Ta", "Ta", "Ta", "Ta", "Ta", "Ta", "Ta", "Ta", "Ta", "Ta", "Ta", "Ta", "Ta", "Ta", "Ta", "Ta", "Ta", "Ta", "Ta", "Ta", "Ta", "Ta", "Ta", "Ta", "Ta", "Ta", "Ta", "Ta", "Ta", "Ta", "Ta", "Ta", "Ta", "Ta"], "cartesian_positions_angstrom": [[0.424, 6.904, -15.629], [-2.237, 1.608, -15.457], [-6.212, 3.664, -15.389], [-3.544, 8.967, -15.392], [-0.868, 4.272, -15.341], [-4.879, 6.293, -15.304], [3.33, 7.714, -14.196], [2.005, 5.087, -14.188], [-0.699, 9.763, -14.146], [-1.947, 7.103, -14.05], [-3.238, 4.336, -13.941], [0.614, 2.404, -13.951], [0.745, 7.713, -13.198], [-5.716, 4.615, -12.737], [-4.448, 7.226, -12.669], [-1.961, 2.007, -12.638], [-3.136, 9.889, -12.652], [-0.242, 5.28, -12.553], [-2.67, 5.719, -11.733], [-0.05, 0.294, -11.798], [-4.383, 2.669, -11.666], [2.492, 5.323, -11.674], [-1.366, 8.107, -11.54], [-0.023, 3.112, -11.312], [-5.905, 6.217, -10.297], [-2.44, 10.212, -10.018], [-2.103, 2.05, -9.962], [-1.179, 5.837, -9.673], [1.369, 5.966, -9.62], [-1.906, 8.045, -8.653], [-6.068, 4.175, -8.626], [1.99, 8.05, -8.524], [-6.017, 7.932, -8.455], [-2.011, 3.942, -8.411], [-3.965, 8.014, -7.157], [-4.101, 4.039, -7.122], [-7.994, 4.006, -7.117], [0.015, 8.067, -7.082], [0.019, 3.918, -7.006], [-4.024, 2.039, -5.676], [-4.005, 6.029, -5.694], [-3.987, 10.01, -5.709], [-0.007, 1.937, -5.624], [-0.0, 6.013, -5.688], [2.005, 6.015, -4.253], [-2.005, 2.005, -4.253], [-2.005, 6.015, -4.253], [-2.005, 10.024, -4.253], [-6.015, 6.015, -4.253], [2.005, 8.019, -2.835], [-2.005, 4.01, -2.835], [-2.005, 8.019, -2.835], [-6.015, 4.01, -2.835], [2.005, 4.01, -2.835], [-4.01, 8.019, -1.418], [4.01, 8.019, -1.418], [0.0, 4.01, -1.418], [0.0, 8.019, -1.418], [-4.01, 4.01, -1.418], [-4.01, 10.024, 0.0], [0.0, 2.005, 0.0], [0.0, 6.015, 0.0], [-4.01, 2.005, 0.0], [-4.01, 6.015, 0.0], [-2.005, 6.015, 1.418], [-2.005, 10.024, 1.418], [-6.015, 6.015, 1.418], [2.005, 6.015, 1.418], [-2.005, 2.005, 1.418], [-2.005, 8.019, 2.835], [-6.015, 4.01, 2.835], [2.005, 4.01, 2.835], [2.005, 8.019, 2.835], [-2.005, 4.01, 2.835], [0.0, 4.01, 4.253], [0.0, 8.019, 4.253], [-4.01, 4.01, 4.253], [-4.01, 8.019, 4.253], [0.0, 0.0, 4.253], [-0.031, 6.045, 5.731], [-4.032, 1.98, 5.652], [-3.994, 6.041, 5.687], [-4.054, 10.008, 5.662], [0.074, 1.994, 5.682], [-1.976, 1.981, 6.978], [-2.056, 9.861, 7.046], [-5.946, 6.016, 7.147], [1.992, 5.998, 7.132], [-2.052, 6.244, 7.171], [-2.02, 4.069, 8.269], [-5.981, 3.82, 8.431], [1.922, 8.075, 8.538], [-5.927, 7.995, 8.609], [-1.905, 8.169, 8.832], [-0.07, 4.24, 9.632], [-3.81, 3.367, 9.71], [-4.023, 11.699, 9.837], [-4.027, 8.709, 10.081], [-1.967, 10.361, 11.013], [0.472, 6.063, 11.075], [1.685, 8.458, 11.12], [-0.888, 2.645, 11.363], [-5.003, 4.886, 11.453], [-4.537, 10.556, 12.224], [-3.143, 3.344, 12.416], [-7.313, 5.012, 12.466], [-5.7, 8.208, 12.554], [-0.407, 8.96, 12.62], [-1.963, 5.762, 12.856], [-2.975, 8.554, 13.565], [0.948, 6.631, 13.648], [-0.207, 3.906, 13.663], [-5.675, 3.227, 13.727], [-4.466, 5.987, 13.748], [-1.708, 1.257, 13.772], [-4.147, 11.346, 15.006], [-2.764, 4.066, 15.089], [-5.428, 8.759, 15.1], [-6.848, 5.982, 15.133], [-0.108, 9.417, 15.178], [-1.452, 6.731, 15.203], [-5.252, 4.123, 16.447], [-1.234, 2.135, 16.455], [-2.584, 9.462, 16.374], [1.437, 7.474, 16.404], [-3.931, 6.803, 16.424], [0.121, 4.798, 16.408], [-3.679, 2.245, 17.848], [-7.71, 4.234, 17.799], [-0.998, 7.591, 17.821], [-5.035, 9.592, 17.786], [-2.345, 4.905, 17.8], [-6.373, 6.904, 17.838], [1.883, 8.347, 19.165], [-2.155, 10.343, 19.131], [0.547, 5.657, 19.18], [-3.501, 7.642, 19.09], [-0.79, 3.009, 19.223], [-4.822, 4.984, 19.192], [-4.61, 10.443, 20.487], [-0.587, 8.421, 20.478], [-5.926, 7.749, 20.584], [-1.937, 5.736, 20.498], [-7.265, 5.1, 20.584], [-3.265, 3.092, 20.573]]}, "structure_relaxed_in_r2scan": {"lattice_angstrom": [[4.01, 8.019, 0.0], [-8.019, 4.01, 0.0], [-3.478, 1.595, 37.261]], "species": ["Ta", "Ta", "Ta", "Ta", "Ta", "Ta", "Ta", "Ta", "Ta", "Ta", "Ta", "Ta", "As", "Ta", "Ta", "Ta", "Ta", "Ta", "As", "As", "As", "As", "Ta", "As", "Ga", "Ga", "Ga", "Ga", "Ga", "As", "As", "As", "As", "As", "Ga", "Ga", "Ga", "Ga", "Ga", "As", "As", "As", "As", "As", "Ga", "Ga", "Ga", "Ga", "Ga", "As", "As", "As", "As", "As", "Ga", "Ga", "Ga", "Ga", "Ga", "As", "As", "As", "As", "As", "Ga", "Ga", "Ga", "Ga", "Ga", "As", "As", "As", "As", "As", "Ga", "Ga", "Ga", "Ga", "Ga", "As", "As", "As", "As", "As", "Ga", "Ga", "Ga", "Ga", "Ga", "As", "As", "As", "As", "As", "Ga", "Ga", "Ga", "Ga", "Ta", "Ga", "Ta", "As", "As", "Ta", "Ta", "Ta", "As", "As", "As", "Ta", "Ta", "Ta", "Ta", "Ta", "Ta", "Ta", "Ta", "Ta", "Ta", "Ta", "Ta", "Ta", "Ta", "Ta", "Ta", "Ta", "Ta", "Ta", "Ta", "Ta", "Ta", "Ta", "Ta", "Ta", "Ta", "Ta", "Ta", "Ta", "Ta", "Ta", "Ta", "Ta", "Ta", "Ta", "Ta"], "cartesian_positions_angstrom": [[0.384, 6.904, -15.614], [-2.255, 1.608, -15.451], [-6.218, 3.683, -15.414], [-3.573, 8.986, -15.392], [-0.884, 4.253, -15.37], [-4.929, 6.311, -15.33], [3.322, 7.732, -14.186], [1.995, 5.116, -14.174], [-0.722, 9.762, -14.154], [-1.977, 7.098, -14.087], [-3.261, 4.35, -13.999], [0.61, 2.42, -13.945], [0.713, 7.698, -13.155], [-5.688, 4.633, -12.772], [-4.443, 7.268, -12.661], [-2.025, 1.991, -12.615], [-3.142, 9.902, -12.66], [-0.307, 5.247, -12.621], [-2.734, 5.669, -11.762], [-0.025, 0.346, -11.782], [-4.476, 2.613, -11.644], [2.485, 5.379, -11.671], [-1.445, 8.063, -11.54], [-0.06, 3.158, -11.282], [-5.916, 6.223, -10.319], [-2.46, 10.156, -9.972], [-2.089, 2.052, -9.951], [-1.115, 5.836, -9.731], [1.406, 5.972, -9.574], [-1.919, 8.021, -8.634], [-6.06, 4.162, -8.629], [2.014, 8.073, -8.49], [-6.007, 7.907, -8.434], [-1.996, 3.972, -8.416], [-3.958, 8.003, -7.138], [-4.088, 4.045, -7.126], [-7.975, 4.012, -7.105], [0.017, 8.078, -7.08], [0.016, 3.92, -6.999], [-4.022, 2.048, -5.669], [-4.006, 6.024, -5.676], [-3.985, 10.012, -5.699], [-0.004, 1.944, -5.614], [0.001, 6.019, -5.682], [2.005, 6.015, -4.253], [-2.005, 2.005, -4.253], [-2.005, 6.015, -4.253], [-2.005, 10.024, -4.253], [-6.015, 6.015, -4.253], [2.005, 8.019, -2.835], [-2.005, 4.01, -2.835], [-2.005, 8.019, -2.835], [-6.015, 4.01, -2.835], [2.005, 4.01, -2.835], [-4.01, 8.019, -1.418], [4.01, 8.019, -1.418], [0.0, 4.01, -1.418], [0.0, 8.019, -1.418], [-4.01, 4.01, -1.418], [-4.01, 10.024, 0.0], [0.0, 2.005, 0.0], [0.0, 6.015, 0.0], [-4.01, 2.005, 0.0], [-4.01, 6.015, 0.0], [-2.005, 6.015, 1.418], [-2.005, 10.024, 1.418], [-6.015, 6.015, 1.418], [2.005, 6.015, 1.418], [-2.005, 2.005, 1.418], [-2.005, 8.019, 2.835], [-6.015, 4.01, 2.835], [2.005, 4.01, 2.835], [2.005, 8.019, 2.835], [-2.005, 4.01, 2.835], [0.0, 4.01, 4.253], [0.0, 8.019, 4.253], [-4.01, 4.01, 4.253], [-4.01, 8.019, 4.253], [0.0, 0.0, 4.253], [-0.03, 6.044, 5.725], [-4.022, 1.987, 5.646], [-3.987, 6.033, 5.677], [-4.049, 10.014, 5.652], [0.078, 1.994, 5.682], [-1.968, 1.977, 6.99], [-2.048, 9.863, 7.041], [-5.932, 6.0, 7.148], [1.999, 5.995, 7.13], [-2.052, 6.25, 7.179], [-2.01, 4.072, 8.274], [-5.99, 3.821, 8.436], [1.872, 8.072, 8.535], [-5.904, 7.983, 8.584], [-1.889, 8.182, 8.824], [-0.043, 4.266, 9.661], [-3.791, 3.302, 9.696], [-4.061, 11.676, 9.819], [-4.027, 8.732, 10.054], [-1.97, 10.314, 11.008], [0.654, 5.991, 11.154], [1.664, 8.512, 11.13], [-0.898, 2.662, 11.362], [-5.019, 4.85, 11.416], [-4.55, 10.544, 12.224], [-3.172, 3.302, 12.428], [-7.343, 4.993, 12.447], [-5.731, 8.172, 12.581], [-0.444, 8.888, 12.64], [-1.98, 5.731, 12.839], [-3.0, 8.557, 13.569], [0.947, 6.637, 13.72], [-0.242, 3.904, 13.694], [-5.694, 3.208, 13.698], [-4.465, 5.964, 13.739], [-1.71, 1.238, 13.758], [-4.133, 11.381, 15.038], [-2.78, 4.066, 15.09], [-5.433, 8.76, 15.132], [-6.836, 6.008, 15.109], [-0.115, 9.454, 15.161], [-1.474, 6.726, 15.186], [-5.269, 4.124, 16.408], [-1.235, 2.134, 16.434], [-2.603, 9.466, 16.385], [1.423, 7.459, 16.398], [-3.94, 6.814, 16.415], [0.104, 4.808, 16.424], [-3.696, 2.25, 17.818], [-7.712, 4.235, 17.795], [-1.014, 7.59, 17.795], [-5.048, 9.587, 17.778], [-2.36, 4.912, 17.775], [-6.382, 6.926, 17.798], [1.885, 8.383, 19.14], [-2.146, 10.366, 19.085], [0.541, 5.689, 19.17], [-3.508, 7.663, 19.056], [-0.79, 3.029, 19.182], [-4.824, 5.016, 19.134], [-4.605, 10.476, 20.432], [-0.585, 8.457, 20.414], [-5.939, 7.76, 20.528], [-1.942, 5.768, 20.457], [-7.267, 5.114, 20.518], [-3.25, 3.126, 20.515]]}}, {"contact_face": "(110)", "contact_strains_percent": [3.7, 0.3], "area_angstrom2": 80.4, "formula": "As47Ga40Ta58", "electron_barrier_eV": 0.66, "hole_barrier_eV": 0.56, "interface_energy_J_per_m2": 0.8, "rough_electron_barriers_at_the_semiconductors_upper_and_lower_faces_from_the_field_in_its_middle_eV": [0.61, 0.71], "k_mesh": [6, 2, 1], "largest_force_eV_per_angstrom": 0.083, "relaxation_settled": true, "thickest_mixed_layer_angstrom": 0.5, "contact_atoms": 58, "contact_atoms_over_3.6_angstrom_from_the_semiconductors": 35, "structure_from_the_learned_potential": {"lattice_angstrom": [[4.01, 4.01, 0.0], [-12.029, 8.019, 0.0], [2.883, 1.124, 37.562]], "species": ["Ta", "Ta", "Ta", "Ta", "Ta", "Ta", "Ta", "Ta", "Ta", "Ta", "Ta", "Ta", "Ta", "Ta", "Ta", "Ta", "Ta", "Ta", "Ta", "Ta", "As", "As", "As", "As", "As", "As", "Ga", "Ga", "Ga", "Ga", "Ga", "As", "As", "As", "As", "As", "Ga", "Ga", "Ga", "Ga", "Ga", "As", "As", "As", "As", "As", "Ga", "Ga", "Ga", "Ga", "Ga", "As", "As", "As", "As", "As", "Ga", "Ga", "Ga", "Ga", "Ga", "As", "As", "As", "As", "As", "Ga", "Ga", "Ga", "Ga", "Ga", "As", "As", "As", "As", "As", "Ga", "Ga", "Ga", "Ga", "Ga", "As", "As", "As", "As", "As", "Ga", "Ga", "Ga", "Ga", "Ga", "As", "As", "As", "As", "As", "Ga", "Ga", "Ga", "Ga", "Ga", "As", "As", "As", "As", "Ta", "Ta", "Ta", "Ta", "Ta", "Ta", "Ta", "Ta", "As", "As", "Ta", "Ta", "Ta", "Ta", "Ta", "Ta", "Ta", "Ta", "Ta", "Ta", "Ta", "Ta", "Ta", "Ta", "Ta", "Ta", "Ta", "Ta", "Ta", "Ta", "Ta", "Ta", "Ta", "Ta", "Ta", "Ta", "Ta", "Ta", "Ta", "Ta"], "cartesian_positions_angstrom": [[0.005, 4.006, -15.568], [-3.239, 2.795, -15.53], [-2.432, 5.594, -15.492], [-0.76, 1.21, -15.542], [2.437, 2.423, -15.52], [-5.66, 4.397, -15.422], [-10.38, 7.63, -15.451], [-8.02, 6.016, -15.411], [-7.234, 8.824, -15.405], [-4.801, 7.218, -15.383], [-1.586, 3.358, -13.293], [1.595, 4.661, -13.293], [-4.007, 4.89, -13.22], [-8.019, 11.149, -13.231], [-0.923, 6.139, -13.213], [0.928, 1.883, -13.225], [-5.65, 9.443, -13.16], [-6.377, 6.613, -13.142], [-8.8, 8.233, -13.098], [-3.231, 7.813, -13.075], [-3.347, 2.944, -11.45], [-0.646, 1.057, -11.451], [0.001, 4.014, -11.432], [-8.021, 5.999, -11.277], [-7.518, 9.526, -11.278], [-4.499, 6.484, -11.261], [-10.005, 9.899, -10.569], [-2.01, 6.123, -10.56], [-6.16, 6.056, -9.597], [-5.87, 9.971, -9.602], [-2.0, 2.002, -9.561], [-10.039, 8.152, -8.612], [-1.988, 7.875, -8.607], [-1.938, 4.218, -8.584], [1.946, 3.794, -8.59], [-6.017, 8.015, -8.24], [3.966, 4.01, -7.177], [-3.964, 4.005, -7.175], [0.004, 4.007, -7.092], [-8.129, 8.077, -7.023], [-3.903, 7.955, -7.025], [-0.021, 1.986, -5.699], [-8.019, 6.01, -5.678], [-8.03, 10.079, -5.658], [0.023, 6.029, -5.698], [-4.0, 5.953, -5.657], [-6.015, 10.024, -4.253], [-2.005, 6.015, -4.253], [-6.015, 6.015, -4.253], [2.005, 2.005, -4.253], [-2.005, 2.005, -4.253], [-10.024, 8.019, -2.835], [-6.015, 4.01, -2.835], [-6.015, 8.019, -2.835], [2.005, 4.01, -2.835], [-2.005, 4.01, -2.835], [-4.01, 8.019, -1.418], [0.0, 4.01, -1.418], [-4.01, 4.01, -1.418], [-8.019, 8.019, -1.418], [0.0, 0.0, -1.418], [-8.019, 6.015, 0.0], [0.0, 6.015, 0.0], [-4.01, 6.015, 0.0], [-8.019, 10.024, 0.0], [0.0, 2.005, 0.0], [-2.005, 6.015, 1.418], [2.005, 2.005, 1.418], [-2.005, 2.005, 1.418], [-6.015, 6.015, 1.418], [-6.015, 10.024, 1.418], [-2.005, 8.019, 2.835], [2.005, 4.01, 2.835], [-2.005, 4.01, 2.835], [-6.015, 8.019, 2.835], [-10.024, 8.019, 2.835], [0.0, 4.01, 4.253], [-8.019, 8.019, 4.253], [0.0, 0.0, 4.253], [-4.01, 4.01, 4.253], [-4.01, 8.019, 4.253], [-0.104, 6.038, 5.664], [-7.945, 10.014, 5.639], [-0.025, 2.004, 5.649], [-4.022, 6.016, 5.714], [-7.96, 5.997, 5.74], [-9.972, 10.0, 6.941], [-2.096, 2.135, 6.986], [-5.984, 9.943, 7.134], [-2.066, 6.089, 7.202], [-5.951, 5.989, 7.246], [1.907, 4.03, 8.187], [-9.918, 8.036, 8.429], [-2.192, 4.029, 8.57], [-5.86, 8.013, 8.664], [-5.996, 3.999, 8.787], [-0.075, 0.117, 9.407], [-0.047, 3.868, 9.595], [-4.043, 3.919, 10.351], [-3.985, 8.22, 10.343], [-9.181, 7.983, 10.811], [-6.709, 6.926, 10.851], [0.269, 1.93, 11.089], [-8.247, 10.432, 11.081], [0.814, 5.479, 11.156], [-8.327, 5.902, 12.769], [-5.018, 7.11, 12.795], [-7.434, 8.664, 12.888], [-0.406, 3.935, 12.942], [-3.784, 3.094, 12.978], [-10.781, 7.508, 12.925], [-1.301, 1.104, 12.94], [2.036, 2.27, 12.954], [-6.016, 4.652, 13.24], [-2.603, 5.453, 13.298], [-5.855, 9.319, 15.113], [-6.72, 6.554, 15.149], [-9.131, 8.119, 15.145], [-1.979, 3.337, 15.204], [1.178, 4.534, 15.175], [-3.531, 7.74, 15.221], [0.417, 1.717, 15.183], [-8.342, 10.928, 15.182], [-4.347, 4.98, 15.304], [-1.111, 6.169, 15.32], [2.084, 2.303, 17.458], [-10.742, 7.532, 17.456], [-0.333, 3.913, 17.478], [-1.139, 1.101, 17.464], [-2.717, 5.55, 17.551], [-3.526, 2.747, 17.539], [-5.141, 7.139, 17.497], [-5.974, 4.338, 17.534], [-7.523, 8.74, 17.454], [-8.34, 5.946, 17.46], [0.489, 1.723, 19.745], [-8.318, 10.941, 19.75], [-1.943, 3.323, 19.783], [1.279, 4.52, 19.752], [-4.355, 4.939, 19.849], [-1.147, 6.129, 19.83], [-6.742, 6.539, 19.815], [-3.536, 7.745, 19.839], [-9.121, 8.142, 19.774], [-5.92, 9.337, 19.796]]}, "structure_relaxed_in_r2scan": {"lattice_angstrom": [[4.01, 4.01, 0.0], [-12.029, 8.019, 0.0], [2.888, 1.098, 37.55]], "species": ["Ta", "Ta", "Ta", "Ta", "Ta", "Ta", "Ta", "Ta", "Ta", "Ta", "Ta", "Ta", "Ta", "Ta", "Ta", "Ta", "Ta", "Ta", "Ta", "Ta", "As", "As", "As", "As", "As", "As", "Ga", "Ga", "Ga", "Ga", "Ga", "As", "As", "As", "As", "As", "Ga", "Ga", "Ga", "Ga", "Ga", "As", "As", "As", "As", "As", "Ga", "Ga", "Ga", "Ga", "Ga", "As", "As", "As", "As", "As", "Ga", "Ga", "Ga", "Ga", "Ga", "As", "As", "As", "As", "As", "Ga", "Ga", "Ga", "Ga", "Ga", "As", "As", "As", "As", "As", "Ga", "Ga", "Ga", "Ga", "Ga", "As", "As", "As", "As", "As", "Ga", "Ga", "Ga", "Ga", "Ga", "As", "As", "As", "As", "As", "Ga", "Ga", "Ga", "Ga", "Ga", "As", "As", "As", "As", "Ta", "Ta", "Ta", "Ta", "Ta", "Ta", "Ta", "Ta", "As", "As", "Ta", "Ta", "Ta", "Ta", "Ta", "Ta", "Ta", "Ta", "Ta", "Ta", "Ta", "Ta", "Ta", "Ta", "Ta", "Ta", "Ta", "Ta", "Ta", "Ta", "Ta", "Ta", "Ta", "Ta", "Ta", "Ta", "Ta", "Ta", "Ta", "Ta"], "cartesian_positions_angstrom": [[-0.008, 3.996, -15.544], [-3.239, 2.797, -15.532], [-2.445, 5.588, -15.51], [-0.779, 1.195, -15.53], [2.429, 2.421, -15.518], [-5.653, 4.398, -15.441], [-10.382, 7.648, -15.463], [-8.011, 6.036, -15.444], [-7.224, 8.845, -15.432], [-4.812, 7.234, -15.412], [-1.617, 3.351, -13.276], [1.61, 4.654, -13.269], [-4.032, 4.886, -13.197], [-8.007, 11.13, -13.182], [-0.947, 6.126, -13.234], [0.94, 1.881, -13.237], [-5.657, 9.456, -13.19], [-6.357, 6.626, -13.158], [-8.816, 8.208, -13.124], [-3.216, 7.846, -13.109], [-3.385, 2.964, -11.407], [-0.603, 1.001, -11.394], [-0.009, 3.999, -11.406], [-8.019, 5.994, -11.278], [-7.467, 9.41, -11.268], [-4.517, 6.558, -11.251], [-9.978, 9.976, -10.617], [-2.035, 6.065, -10.598], [-6.168, 6.066, -9.591], [-5.854, 9.966, -9.586], [-1.999, 1.998, -9.552], [-10.034, 8.164, -8.625], [-1.99, 7.872, -8.617], [-1.946, 4.213, -8.563], [1.95, 3.796, -8.56], [-6.011, 8.015, -8.195], [3.984, 4.003, -7.172], [-3.978, 4.013, -7.171], [0.001, 4.008, -7.072], [-8.139, 8.076, -7.018], [-3.887, 7.959, -7.014], [-0.022, 1.981, -5.689], [-8.019, 6.014, -5.667], [-8.028, 10.079, -5.651], [0.023, 6.035, -5.689], [-4.0, 5.957, -5.649], [-6.015, 10.024, -4.253], [-2.005, 6.015, -4.253], [-6.015, 6.015, -4.253], [2.005, 2.005, -4.253], [-2.005, 2.005, -4.253], [-10.024, 8.019, -2.835], [-6.015, 4.01, -2.835], [-6.015, 8.019, -2.835], [2.005, 4.01, -2.835], [-2.005, 4.01, -2.835], [-4.01, 8.019, -1.418], [0.0, 4.01, -1.418], [-4.01, 4.01, -1.418], [-8.019, 8.019, -1.418], [0.0, 0.0, -1.418], [-8.019, 6.015, 0.0], [0.0, 6.015, 0.0], [-4.01, 6.015, 0.0], [-8.019, 10.024, 0.0], [0.0, 2.005, 0.0], [-2.005, 6.015, 1.418], [2.005, 2.005, 1.418], [-2.005, 2.005, 1.418], [-6.015, 6.015, 1.418], [-6.015, 10.024, 1.418], [-2.005, 8.019, 2.835], [2.005, 4.01, 2.835], [-2.005, 4.01, 2.835], [-6.015, 8.019, 2.835], [-10.024, 8.019, 2.835], [0.0, 4.01, 4.253], [-8.019, 8.019, 4.253], [0.0, 0.0, 4.253], [-4.01, 4.01, 4.253], [-4.01, 8.019, 4.253], [-0.11, 6.038, 5.661], [-7.942, 10.022, 5.637], [-0.024, 1.999, 5.647], [-4.018, 6.013, 5.695], [-7.949, 6.004, 5.725], [-9.972, 9.987, 6.944], [-2.099, 2.137, 6.978], [-5.97, 9.953, 7.115], [-2.072, 6.091, 7.198], [-5.941, 5.983, 7.237], [1.858, 4.029, 8.173], [-9.916, 8.028, 8.446], [-2.201, 4.033, 8.556], [-5.84, 8.02, 8.622], [-6.026, 4.0, 8.776], [-0.105, 0.119, 9.361], [-0.072, 3.87, 9.64], [-4.045, 3.889, 10.322], [-4.006, 8.258, 10.351], [-9.136, 7.966, 10.804], [-6.744, 6.873, 10.814], [0.264, 1.886, 11.102], [-8.256, 10.464, 11.076], [0.829, 5.525, 11.147], [-8.358, 5.859, 12.791], [-5.07, 7.102, 12.788], [-7.417, 8.654, 12.843], [-0.37, 3.938, 12.911], [-3.823, 3.135, 12.996], [-10.75, 7.474, 12.92], [-1.318, 1.033, 12.935], [2.039, 2.24, 12.959], [-6.018, 4.654, 13.276], [-2.547, 5.451, 13.288], [-5.877, 9.307, 15.15], [-6.717, 6.551, 15.169], [-9.138, 8.085, 15.152], [-1.953, 3.339, 15.17], [1.206, 4.507, 15.157], [-3.544, 7.75, 15.243], [0.407, 1.678, 15.173], [-8.36, 10.892, 15.193], [-4.315, 4.993, 15.306], [-1.087, 6.177, 15.349], [2.068, 2.254, 17.47], [-10.755, 7.503, 17.453], [-0.321, 3.89, 17.456], [-1.136, 1.038, 17.443], [-2.702, 5.544, 17.576], [-3.485, 2.741, 17.523], [-5.131, 7.134, 17.491], [-5.939, 4.321, 17.554], [-7.53, 8.74, 17.461], [-8.35, 5.953, 17.476], [0.476, 1.666, 19.74], [-8.337, 10.9, 19.755], [-1.935, 3.281, 19.768], [1.292, 4.492, 19.745], [-4.34, 4.939, 19.854], [-1.119, 6.11, 19.816], [-6.738, 6.562, 19.794], [-3.52, 7.742, 19.812], [-9.134, 8.129, 19.775], [-5.935, 9.339, 19.796]]}}], "notes_on_the_results": {"notes": ["in cells 1, 2, 3 and 4 the two interfaces together are rich in the semiconductor's anions, as the search could choose among a face's endings and add atoms; a real contact with fewer to draw on could have another barrier", "in 3 of its 4 cells the two crystals have mixed, so the interface isn't abrupt: the barrier there is that of the mixed layer found, and not of the contact's own crystal and face, and the interface energy includes the heat of that reaction, as far as this thin cell and short search let it go", "the search could add or remove atoms at the chemical potentials given, as if from a reservoir, and the interface energy includes what that gained; had the two crystals been their only source, with pure elements left over, the same cells would give 0.92 J/m², or less if those elements reacted in turn", "the calculated gap is 0.2 to 0.4 eV narrower than the measured one"]}, "run_times": ["structure search with the learned potential PET-MAD, 7 runs (86 to 173 atoms): 288 to 570 s each on 16 vCPUs (AMD EPYC, Intel Xeon).", "r²SCAN relaxation in our DFT code, 4 runs (145 to 173 atoms): 258 to 569 s each on 16 vCPUs (AMD EPYC, Intel Xeon).", "r²SCAN single point in our DFT code (173 atoms): 659 s on 60 vCPUs (AMD EPYC).", "r²SCAN single point in our DFT code, 3 runs (145 atoms): 148 to 255 s each on 60 vCPUs (AMD EPYC)."]}